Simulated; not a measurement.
{"material": "amorphous SiO₂/largely crystalline HfO₂ with an oxide layer of 75% Ge and 25% Pr", "family": "dipole layers between amorphous silica and largely crystalline hafnia", "design": {"dopant": "Ge", "codopant": "Pr", "share": 25}, "added_cations_1e14_per_cm2": {"Ge": 5.44, "Pr": 1.81}, "method": "Learned potentials made this structure. NEP89 quenched the two films, and PET-MAD relaxed them, and then, with every mass set to 25 u, melted the middle of the stack at 5000 K, held it at 3200 K for 4.5 ps, cooled it to 1400 K in 9 ps and then to 100 K, and relaxed it. r²SCAN in our DFT code at 500 eV (PAW, Γ point, dipole correction) then relaxed it for up to 12 steps, towards 0.12 eV/Å. Atoms tagged 0 stayed where the potentials put them, and those tagged 2 moved as one body. The undoped stacks' and crystalline oxides' values were calculated beforehand in our DFT code, with the same PAW files. A threshold shift is the vacuum step of a blank, which is the same stack with a layer of HfO₂, less this stack's. The learned potential is poor for open 4f shells, so it melted La in place of Pr, and only the DFT relaxation tells the two apart. There Pr is trivalent, with its 4f electrons held in the core, so their levels are left out of the gap.", "check_against_measurements": "This method missed its check: for six elements, differences between mean shifts were 0.32 V off, where 0.25 was allowed and predicting no change gives 0.44. That supports a large change's direction, and not its size. The other quantities are unchecked. No measured shift was compared for Ge. No measured shift was compared for Pr.", "limits": "There is no silicon channel, gate metal or fixed charge, and the layer was put at the interface by hand. The potentials have no explicit long-range electrostatics. PET-MAD's energies favour large dipoles more than r²SCAN's do, so it probably exaggerates differences between layers. The slab's free faces can set its gap. The melt's height is fixed by an assumed volume for each oxide, which the added thickness mostly repeats.", "note": "This is one small glass. Its step scatters from glass to glass by 0.6 to 1.2 V, depending on the layer, so only the mean of many is a prediction. A state's shares are as our DFT code divides it among the atoms, and another division would give other shares.", "caution": "Some of these results are doubtful; see the notes after them.", "zero_of_the_shifts": "The blank only adds HfO₂ to HfO₂, which should shift nothing, yet its vacuum step lies 0.26 ± 0.05 V from that of the stack with no layer, for an unknown cause. So the zero of these shifts is unsure by about that much, and those from the blank were mostly more negative than the measured ones. This layer's mean shift is negative from the blank and positive from the stack with no layer, so the calculation doesn't show which way it moves a threshold.", "threshold_shift_of_all_cells_V": {"mean": -0.194, "standard_error": 0.071, "cells": 126, "mean_from_the_stack_with_no_layer": 0.079}, "r2SCAN": {"vacuum_step_hafnia_less_silica_eV": -1.693, "slab_gap_eV": 4.203, "highest_filled_state_shares": {"O": 0.95, "Si": 0.02, "Hf": 0.01, "Ge": 0.02, "Pr": 0.0}, "lowest_empty_state_shares": {"O": 0.52, "Si": 0.01, "Hf": 0.28, "Ge": 0.17, "Pr": 0.02}, "threshold_shift_V": 0.149, "largest_force_left_eV_per_angstrom": 0.112, "dopants": {"Ge": {"effective_coordination_number": 4.13, "oxygen_bond_angstrom": 1.769, "share_of_its_oxygens_on_Si": 0.24, "share_of_its_oxygens_on_Hf": 0.57}, "Pr": {"effective_coordination_number": 5.8, "oxygen_bond_angstrom": 2.439, "share_of_its_oxygens_on_Si": 0.27, "share_of_its_oxygens_on_Hf": 0.73}}, "Si_O_Si_bridges": 44, "oxygens_on_one_Si": 8, "O_O_bonds": 0}, "structure_from_the_learned_potentials": {"cell_angstrom": [10.5, 10.5, 29.0], "elements": "O Si Si Si O O O Si O O O O O O O Si O O Si Si O O Si O O Si O O Si O Si O Si O Si O O O Si O O O O O Si Si O O O Si O O O O Si O O Si O O O O O Si O Si O Si Si Si O O O O O Hf O Hf O O Hf Hf Hf Hf Hf O O O Hf O O O O Hf O Hf O O O O O O O O O O O O O Hf O Hf Hf O Hf Hf O O O O Hf Hf O O O Hf O O Hf O Hf Hf Hf O O O Hf O O O O Hf O O O O O O O Ge O Pr O O Ge Pr O Ge O O O O Ge O O Ge Ge", "tags": "11101010011010101100010010001110100001111110111101101010100001010011101011112111111121212122222122121222122212212221111121112221112222112212212111111111111111111111111", "positions_angstrom": [[1.751, 9.563, 15.66], [6.281, 8.352, 10.132], [2.393, 7.088, 13.055], [6.634, 8.382, 7.324], [6.339, 5.877, 14.31], [3.826, 2.789, 8.639], [7.504, 8.623, 11.08], [9.465, 2.589, 8.092], [0.504, 2.255, 7.628], [8.846, 6.338, 10.178], [1.04, 6.43, 10.188], [0.215, 10.23, 7.586], [5.004, 9.18, 10.675], [9.564, 5.928, 5.905], [3.375, 10.228, 12.432], [0.152, 10.073, 5.95], [10.2, 4.615, 11.501], [5.911, 6.781, 10.218], [8.408, 1.641, 5.655], [4.251, 2.934, 7.1], [5.741, 6.997, 7.326], [2.429, 1.843, 13.643], [5.97, 5.375, 7.247], [7.142, 5.053, 6.183], [7.326, 4.66, 11.223], [5.689, 0.572, 5.917], [8.088, 7.968, 6.781], [10.138, 7.206, 8.215], [10.216, 1.442, 10.717], [2.033, 5.65, 12.435], [6.13, 5.163, 10.228], [8.391, 1.663, 7.29], [3.594, 3.337, 10.172], [6.766, 9.087, 8.766], [2.854, 0.858, 5.963], [1.548, 0.157, 5.291], [4.211, 0.313, 5.247], [1.01, 0.892, 9.831], [10.163, 7.19, 9.809], [4.646, 4.899, 19.337], [3.651, 2.085, 11.204], [8.497, 9.28, 13.112], [4.739, 4.41, 10.603], [4.683, 4.481, 6.8], [8.87, 9.309, 11.519], [4.468, 9.069, 12.179], [5.659, 9.173, 13.297], [9.412, 2.434, 9.701], [3.076, 2.492, 6.038], [5.752, 1.356, 14.81], [10.069, 8.529, 10.732], [6.43, 4.784, 8.683], [1.254, 8.204, 13.031], [9.149, 4.119, 7.696], [8.757, 5.414, 11.51], [2.651, 0.53, 7.573], [3.76, 7.64, 12.404], [9.586, 7.378, 6.682], [9.504, 0.503, 5.257], [8.792, 3.213, 5.256], [6.974, 1.133, 5.067], [2.117, 4.016, 10.364], [6.045, 9.573, 6.412], [3.574, 1.338, 12.627], [5.433, 1.809, 6.954], [8.686, 4.574, 6.202], [9.105, 0.331, 11.081], [7.153, 9.384, 14.015], [1.207, 5.12, 11.131], [1.196, 0.878, 8.207], [2.776, 6.955, 14.675], [10.424, 8.464, 5.784], [8.482, 2.837, 20.016], [9.96, 7.821, 15.069], [1.464, 2.571, 20.342], [8.59, 6.791, 18.453], [10.214, 1.252, 22.118], [5.255, 6.655, 18.592], [3.526, 10.06, 17.851], [9.648, 5.531, 19.478], [4.918, 1.117, 18.286], [10.416, 3.818, 19.791], [10.221, 9.378, 19.756], [6.778, 9.31, 19.795], [6.714, 5.031, 23.507], [4.785, 6.932, 16.6], [4.965, 8.983, 23.871], [4.896, 2.547, 20.313], [4.965, 7.615, 22.401], [5.032, 7.834, 20.219], [3.21, 3.781, 21.921], [6.714, 6.499, 22.112], [10.217, 3.781, 21.924], [10.213, 5.03, 23.51], [3.212, 1.252, 22.116], [8.275, 1.345, 18.464], [4.961, 3.734, 23.871], [1.466, 8.98, 23.873], [9.886, 0.193, 18.062], [10.213, 6.5, 22.116], [3.292, 2.362, 18.179], [1.466, 3.733, 23.883], [1.463, 0.923, 23.933], [8.464, 0.926, 23.932], [4.927, 10.365, 19.915], [8.46, 6.178, 23.93], [6.721, 3.779, 21.924], [4.965, 0.924, 23.925], [6.822, 7.957, 18.242], [4.964, 2.365, 22.4], [6.721, 9.028, 21.918], [3.137, 3.59, 19.764], [1.463, 7.615, 22.398], [1.463, 6.176, 23.93], [8.464, 7.617, 22.399], [10.212, 4.096, 16.213], [8.588, 4.343, 14.866], [1.714, 5.114, 19.605], [0.308, 3.158, 17.933], [1.454, 7.813, 20.309], [10.214, 10.277, 23.504], [3.184, 9.154, 19.739], [1.526, 10.286, 19.596], [7.022, 5.649, 19.225], [3.216, 6.501, 22.116], [6.716, 10.28, 23.503], [10.216, 9.029, 21.917], [6.775, 0.083, 18.123], [6.484, 3.836, 19.792], [8.513, 8.002, 20.219], [1.463, 2.368, 22.407], [8.466, 2.369, 22.405], [3.213, 10.276, 23.502], [8.469, 3.735, 23.882], [8.432, 0.039, 20.103], [0.085, 10.496, 13.72], [3.213, 5.029, 23.508], [6.717, 1.251, 22.113], [6.337, 4.838, 16.81], [4.966, 6.177, 23.933], [8.467, 8.983, 23.874], [8.361, 6.574, 14.756], [3.213, 9.028, 21.916], [3.093, 7.469, 18.467], [0.299, 2.234, 15.32], [1.394, 5.77, 17.12], [0.983, 4.729, 14.817], [7.227, 8.254, 15.138], [8.734, 6.288, 12.85], [0.689, 1.624, 13.727], [10.492, 7.819, 18.344], [3.972, 9.006, 15.844], [3.772, 4.607, 15.577], [6.441, 2.552, 18.288], [0.56, 8.99, 14.471], [1.431, 0.978, 17.336], [6.185, 2.873, 15.043], [5.262, 5.558, 15.574], [7.051, 0.394, 14.617], [4.878, 0.801, 16.067], [0.208, 2.126, 12.102], [8.546, 2.767, 16.885], [7.374, 3.676, 15.967], [9.016, 5.871, 16.707], [4.972, 1.456, 13.407], [2.277, 5.526, 15.607], [1.455, 6.71, 18.764]]}, "structure_after_r2SCAN": {"cell_angstrom": [10.5, 10.5, 29.0], "elements": "O Si Si Si O O O Si O O O O O O O Si O O Si Si O O Si O O Si O O Si O Si O Si O Si O O O Si O O O O O Si Si O O O Si O O O O Si O O Si O O O O O Si O Si O Si Si Si O O O O O Hf O Hf O O Hf Hf Hf Hf Hf O O O Hf O O O O Hf O Hf O O O O O O O O O O O O O Hf O Hf Hf O Hf Hf O O O O Hf Hf O O O Hf O O Hf O Hf Hf Hf O O O Hf O O O O Hf O O O O O O O Ge O Pr O O Ge Pr O Ge O O O O Ge O O Ge Ge", "tags": "11101010011010101100010010001110100001111110111101101010100001010011101011112111111121212122222122121222122212212221111121112221112222112212212111111111111111111111111", "positions_angstrom": [[2.005, 9.436, 15.632], [6.383, 8.312, 10.141], [2.563, 6.953, 13.058], [6.634, 8.382, 7.324], [6.601, 5.712, 14.311], [3.826, 2.789, 8.639], [7.658, 8.542, 11.027], [9.465, 2.589, 8.092], [0.504, 2.255, 7.628], [8.949, 6.253, 10.189], [1.127, 6.295, 10.133], [0.215, 10.23, 7.586], [5.154, 9.154, 10.761], [9.564, 5.928, 5.905], [3.538, 10.133, 12.527], [0.152, 10.073, 5.95], [10.289, 4.517, 11.496], [5.987, 6.746, 10.253], [8.408, 1.641, 5.655], [4.251, 2.934, 7.1], [5.741, 6.997, 7.326], [2.577, 1.805, 13.561], [5.97, 5.375, 7.247], [7.142, 5.053, 6.183], [7.397, 4.608, 11.216], [5.689, 0.572, 5.917], [8.088, 7.968, 6.781], [10.138, 7.206, 8.215], [10.262, 1.406, 10.721], [2.157, 5.553, 12.401], [6.185, 5.125, 10.244], [8.391, 1.663, 7.29], [3.683, 3.256, 10.196], [6.766, 9.087, 8.766], [2.854, 0.858, 5.963], [1.548, 0.157, 5.291], [4.211, 0.313, 5.247], [1.056, 0.882, 9.83], [10.26, 7.1, 9.797], [5.005, 4.602, 19.345], [3.842, 1.964, 11.176], [8.665, 9.116, 13.088], [4.802, 4.359, 10.63], [4.683, 4.481, 6.8], [9.018, 9.214, 11.497], [4.619, 8.971, 12.249], [5.791, 9.03, 13.407], [9.434, 2.393, 9.708], [3.076, 2.492, 6.038], [5.965, 1.195, 14.787], [10.224, 8.431, 10.737], [6.43, 4.784, 8.683], [1.443, 8.08, 13.036], [9.149, 4.119, 7.696], [8.849, 5.322, 11.51], [2.651, 0.53, 7.573], [3.93, 7.528, 12.426], [9.586, 7.378, 6.682], [9.504, 0.503, 5.257], [8.792, 3.213, 5.256], [6.974, 1.133, 5.067], [2.189, 3.867, 10.419], [6.045, 9.573, 6.412], [3.757, 1.253, 12.619], [5.433, 1.809, 6.954], [8.686, 4.574, 6.202], [9.199, 0.244, 11.069], [7.354, 9.23, 14.028], [1.293, 5.015, 11.122], [1.196, 0.878, 8.207], [2.967, 6.783, 14.672], [10.424, 8.464, 5.784], [8.826, 2.536, 20.015], [10.176, 7.707, 15.074], [1.819, 2.281, 20.347], [8.933, 6.504, 18.474], [10.567, 0.961, 22.122], [5.605, 6.352, 18.567], [3.859, 9.753, 17.834], [10.031, 5.226, 19.426], [5.249, 0.814, 18.266], [10.765, 3.507, 19.791], [10.569, 9.104, 19.754], [7.112, 9.012, 19.79], [7.067, 4.74, 23.51], [5.045, 6.716, 16.588], [5.319, 8.692, 23.874], [5.244, 2.251, 20.322], [5.319, 7.324, 22.404], [5.397, 7.529, 20.215], [3.563, 3.489, 21.924], [7.067, 6.207, 22.116], [10.571, 3.489, 21.927], [10.567, 4.738, 23.513], [3.565, 0.96, 22.119], [8.613, 1.054, 18.452], [5.314, 3.442, 23.875], [1.82, 8.688, 23.876], [10.225, -0.08, 18.068], [10.566, 6.208, 22.12], [3.625, 2.061, 18.195], [1.819, 3.442, 23.887], [1.816, 0.631, 23.937], [8.817, 0.635, 23.936], [5.262, 10.069, 19.904], [8.814, 5.886, 23.934], [7.074, 3.487, 21.927], [5.318, 0.633, 23.929], [7.162, 7.665, 18.236], [5.318, 2.074, 22.403], [7.075, 8.737, 21.921], [3.498, 3.3, 19.773], [1.816, 7.323, 22.401], [1.816, 5.885, 23.934], [8.818, 7.325, 22.402], [10.49, 3.862, 16.234], [8.846, 4.134, 14.884], [2.058, 4.812, 19.623], [0.614, 2.853, 17.93], [1.79, 7.526, 20.323], [10.567, 9.985, 23.507], [3.529, 8.85, 19.733], [1.874, 9.996, 19.588], [7.38, 5.349, 19.238], [3.569, 6.209, 22.12], [7.07, 9.988, 23.506], [10.569, 8.738, 21.92], [7.112, -0.206, 18.115], [6.825, 3.537, 19.794], [8.862, 7.719, 20.222], [1.816, 2.076, 22.41], [8.819, 2.078, 22.408], [3.566, 9.985, 23.506], [8.822, 3.443, 23.885], [8.761, -0.244, 20.096], [0.286, 10.358, 13.692], [3.566, 4.737, 23.511], [7.071, 0.959, 22.116], [6.591, 4.653, 16.826], [5.319, 5.885, 23.937], [8.821, 8.692, 23.877], [8.604, 6.424, 14.78], [3.566, 8.737, 21.919], [3.438, 7.142, 18.519], [0.549, 2.025, 15.34], [1.709, 5.493, 17.134], [1.212, 4.531, 14.802], [7.449, 8.106, 15.155], [8.877, 6.176, 12.862], [0.855, 1.498, 13.701], [10.84, 7.541, 18.36], [4.234, 8.763, 15.784], [4.028, 4.416, 15.505], [6.753, 2.268, 18.28], [0.779, 8.873, 14.472], [1.768, 0.723, 17.341], [6.409, 2.688, 15.127], [5.524, 5.348, 15.558], [7.279, 0.263, 14.559], [5.125, 0.543, 16.024], [0.25, 2.041, 12.136], [8.825, 2.568, 16.92], [7.648, 3.476, 16.0], [9.303, 5.676, 16.688], [5.154, 1.387, 13.408], [2.524, 5.315, 15.577], [1.786, 6.409, 18.786]]}, "notes_on_the_results": {"known_limit": "Where our DFT code holds a lanthanide's 4f shell in the core, it uses pslibrary's PAW files with an added f projector. That projector was set by agreement with VASP, so a repeat in VASP isn't wholly independent. "}, "run_times": ["melt and quench of 2 cells with the learned potential PET-MAD, 64 runs (167 atoms): 2,354 to 7,652 s each on 4 vCPUs (AMD EPYC, Intel Xeon).", "r²SCAN relaxation in our DFT code, 128 runs (167 atoms): 115 to 1,089 s each on 16 vCPUs (AMD EPYC, Intel Xeon).", "HSE06 single point in our DFT code, 4 runs (167 atoms): 449 to 905 s each on 16 vCPUs (AMD EPYC, Intel Xeon)."]}